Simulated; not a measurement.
{"formula": "NaCrS2", "space_group": "R-3m", "property": "electric field gradients and quadrupole couplings", "method": {"name": "r²SCAN", "program": "dft", "known_error": "In our tests on 74 crystals, none a known magnet or with a U, 83 quadrupole couplings lay typically 10% from the measured ones, but small ones can be far off, and in four salts with nearly degenerate d orbitals Fe's Mössbauer splittings were mostly 1.6 to 3 times too large."}, "notes": ["The gradients are for atoms at rest. Vzz is the tensor's principal value of largest size. A coupling is the size of eQVzz/h, for the isotope's tabulated quadrupole moment Q (Stone, IAEA, INDC(NDS)-0833, 2021).", "The gradients are those of the magnetic state, whose order, uneven filling of the orbitals or slight distortion can give a site a gradient or an asymmetry that the structure's symmetry forbids. Where it makes a site's atoms differ, the largest is given. An NQR line leaves out the hyperfine field of that order, which would split it.", "The remaining notes are on the crystal's structure and ground state.", "r²SCAN can choose the wrong magnetic order, or give one to a crystal that really has none."], "caution": "The crystal's structure or ground state is in some doubt; see the notes after the results.", "structure": {"cell": {"a": 3.578, "c": 19.336}, "sites": [["Na", "3a", 0, 0, 0], ["Cr", "3b", 0, 0, 0.5], ["S", "6c", 0, 0, 0.2336]], "relaxed_in": "r²SCAN", "starting_structure": "a measured one from the Crystallography Open Database"}, "values": {"sites": {"Na": {"Vzz_1e21_V_per_m2": -0.43, "asymmetry": 0.0, "Vzz_axis": "along c", "isotope": "23Na", "quadrupole_coupling_size_MHz": 1.08, "highest_NQR_line_MHz": 0.54}, "Cr": {"Vzz_1e21_V_per_m2": 0.95, "asymmetry": 0.0, "isotope": "53Cr", "quadrupole_coupling_size_MHz": 3.45, "highest_NQR_line_MHz": 1.72}, "S": {"Vzz_1e21_V_per_m2": -1.6, "asymmetry": 0.0, "isotope": "33S", "quadrupole_coupling_size_MHz": 2.68, "highest_NQR_line_MHz": 1.34}}}, "ground_state": {"method": "r²SCAN", "program": "dft", "energy_above_hull_meV_per_atom": 0, "magnetic_order": "ferromagnetic", "kind_of_order_is_decided_in_this_method": false}, "notes_on_the_results": {"notes": ["The remaining notes are on the crystal's structure and ground state.", "The magnetic order is undecided, since the lowest states are too close to rank with confidence.", "The gap depends on the order: in r²SCAN and on the same k-points, another state, with opposed spins and no net moment, has a gap that is 0.19 eV wider.", "Without a U, the gap in r²SCAN of a compound with moments on an open d shell can be several times too narrow."]}, "run_times": {"this_property": ["r²SCAN single point with electric field gradients (4 atoms, 578 k-points, spin-polarised): 14 s on 4 vCPUs (AMD EPYC)."]}}